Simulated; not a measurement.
{"formula": "Ca2SiO4", "space_group": "I4/mmm", "property": "point defect", "of": {"defect": "interstitial Ca"}, "method": {"name": "HSE06 supercell at one k-point, with the atoms held where r²SCAN left them after a search in PBEsol, and corrected for its size", "program": "VASP 6.6.1, with our DFT code for the band gap and the permittivities, and pydefect 0.10.1 for the correction"}, "notes": ["Charges from +2 to 0 were calculated, in a supercell of 63 atoms whose images lie 9.5 Å apart. There, at one mean-value k-point, away from Γ, VASP relaxed seven defect structures with PBEsol, and then, with r²SCAN, the best at each charge that the defect held. A relaxation stops, often at its first step in the second functional, once it is predicted to gain under 4 meV more in the first or 8 meV in the second, and that gain is counted. One that runs out of steps may have up to 50 meV left. The size correction (after Kumagai and Oba) uses a static permittivity of 11.7 to 16.3 by axis.", "Only its likeliest places were calculated, so a lower one may have been missed. Only the nearest neighbours are listed, so longer bonds may be left out.", "The remaining notes are on the crystal's structure and ground state.", "The gap in r²SCAN is typically 20 to 30% too narrow, by our tests."], "caution": "Some of these results are doubtful; see the notes after them.", "values": {"host_band_gap_eV": 6.13, "stable_charges": [2, 1, 0], "further_charges_may_be_stable": true, "transition_levels": [{"charges": "+2/+1", "above_valence_band_eV": 5.25, "below_conduction_band_eV": 0.88}, {"charges": "+1/0", "above_valence_band_eV": 5.74, "below_conduction_band_eV": 0.39}]}, "structure": {"cell": {"a": 3.567, "c": 11.637}, "sites": [["Ca", "4e", 0, 0, 0.3538], ["Si", "2a", 0, 0, 0], ["O", "4c", 0, 0.5, 0], ["O", "4e", 0, 0, 0.1553]], "relaxed_in": "r²SCAN", "starting_structure": "a calculated one from the Materials Project"}, "ground_state": {"method": "r²SCAN", "program": "our DFT code", "energy_above_hull_meV_per_atom": 153, "magnetic_order": "none"}, "notes_on_the_results": {"notes": ["VASP then ran HSE06 on three of the defect's structures and on the perfect cell, with the atoms held. Those are the states that were stable in r²SCAN or might become so, and the hybrid hasn't tested any other charge. The valence-band top is the perfect cell's highest level, moved by r²SCAN's step from its k-point to the true top, and the gap of 6.1 eV is HSE06's by our DFT code.", "As the Fermi level rises through the gap, the defect's charge goes from +2 to +1, then 0. (+2/+1) lies 5.25 eV above the valence-band top and 0.88 eV below the conduction-band bottom. (+1/0) lies 5.74 eV above the valence-band top and 0.39 eV below the conduction-band bottom. No negative state was found to be stable in the gap.", "Counting from the valence-band top, the study from r²SCAN's energies, in the same gap, has (+2/+1) at 5.16 eV; (+1/0) at 5.64 eV.", "At a charge of +2, it has 6 O at 2.19 to 2.60 Å and 4 Ca at 2.50 Å. At a charge of +1, with one unpaired electron and 40% of the atoms' spin on one Ca, it has 6 O at 2.23 to 2.61 Å and 4 Ca at 2.42 to 2.54 Å. At a charge of 0, it has 6 O at 2.24 to 2.64 Å and 4 Ca at 2.37 to 2.55 Å.", "No run was made at a negative charge, since the search stops where PBEsol shows no level of the defect's own for more electrons, so such a state isn't ruled out.", "HSE06 often makes so wide a gap too narrow, by a few tenths of an eV or, in the widest, by over 2 eV, so levels may lie further from one edge or both than is given, and one just inside the true gap may be missed.", "The remaining notes are on the crystal's structure and ground state.", "The crystal lies 153 meV per atom above another structure of this formula, a measured one (COD 9014595) in space group Pnma."], "on_the_method": {"known_error": "This sort of defect wasn't checked systematically, but donors' levels deeper than 0.1 eV were 0.3 eV from measured ones on average, and anion vacancies' 0.5 eV."}}, "run_times": {"this_property": ["Our DFT code, r²SCAN single point (7 atoms, 147 k-points): 5 s on 4 vCPUs (AMD EPYC).", "Our DFT code, HSE06 single point with band energies (7 atoms, 64 k-points, bands at 2 k-points): 86 s on 16 vCPUs (AMD EPYC).", "Our DFT code, r²SCAN single point with band energies (7 atoms, 243 k-points, bands at 4 k-points): 5 s on 4 vCPUs (AMD EPYC).", "Our DFT code, r²SCAN DFPT Γ-point phonons, permittivity and Born charges with their ground state (7 atoms, 147 k-points, further k-points of its own for the field's response): 17 s on 4 vCPUs (AMD EPYC).", "pydefect, finite-size charge corrections, 9 runs: 2 to 3 s each on 4 vCPUs, summing to 20 s.", "Its runs, timed or not, include those on the perfect crystal, and the semilocal search for the defect's structures."]}}